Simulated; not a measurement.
{"formula": "Bi4GeTe7", "space_group": "P-3m1", "property": "pair of antisites", "of": {"defect": "Bi and Ge on each other's sites", "charge": 0}, "method": {"name": "r²SCAN+rVV10 supercell, relaxed in a fixed cell", "program": "dft", "known_error": "It wasn't checked against measurement; in seven tests a larger cell changed it by up to 0.34 eV, and may change it by more where the two atoms aren't neighbours or leave their sites."}, "notes": ["Two nearby atoms of unlike elements, from among Bi, Ge and Te, were exchanged in a supercell of 84 atoms that repeats every 11.5 Å, and all atoms were relaxed in the fixed cell.", "Only the neutral defect was calculated, though in a crystal with a gap a charged one may cost less.", "An element's sites are numbered in the order in which the structure lists them.", "The values leave out spin–orbit coupling.", "The remaining notes are on the crystal's structure and ground state.", "Without spin–orbit coupling, the gap in r²SCAN+rVV10 of a compound of Pb, Bi or Po can be far wider than the real one, as it is in PbTe and Bi₂Te₃.", "With spin–orbit coupling a gap in r²SCAN+rVV10 is usually too narrow, so it needn't be nearer the real one than the gap without."], "structure": {"cell": {"a": 4.359, "c": 24.436}, "sites": [["Bi", "2d", "1/3", "2/3", 0.1523], ["Bi", "2d", "1/3", "2/3", 0.4159], ["Ge", "1a", 0, 0, 0], ["Te", "1b", 0, 0, 0.5], ["Te", "2c", 0, 0, 0.2231], ["Te", "2d", "1/3", "2/3", 0.6549], ["Te", "2d", "1/3", "2/3", 0.9329]], "relaxed_in": "r²SCAN+rVV10", "starting_structure": "a calculated one from the Materials Project"}, "values": {"energy_to_exchange_two_nearby_atoms_eV": 0.11}, "ground_state": {"method": "r²SCAN+rVV10", "program": "dft", "energy_above_hull_meV_per_atom": 11, "magnetic_order": "none"}, "notes_on_the_results": {"notes": ["The cheapest pair is Bi1–Ge (4.49 Å), whose exchange takes 0.11 eV.", "The mean distance to the atoms that were nearest to each site goes from 3.16 to 3.09 Å with Ge on Bi1's site (6 Te, which end at 2.83 to 3.35 Å) and from 3.00 to 3.11 Å with Bi on Ge's site (6 Te).", "The crystal's gap in r²SCAN+rVV10 is 0.79 eV, and the swap leaves no level deep in it, and no free electrons or holes.", "A learned potential (PET-OMat) gave DFT its first guesses, and found no other low minimum by pushing the atoms around this pair, leaving aside any in which it goes back. Also relaxed: Bi1–Te2 (3.05 Å), 1.20 eV higher. Further pairs were relaxed only with that potential, which puts Bi2–Te3 (3.05 Å), Bi2–Te2 (5.34 Å), Ge–Te4 (3.00 Å) and 4 more higher, though it can misrank them."]}, "run_times": {"this_property": ["The learned potential PET-OMat, relaxations of a supercell with an antisite pair (84 atoms, 9 defect positions): 49 s on 16 vCPUs (AMD EPYC).", "r²SCAN+rVV10 relaxation in a fixed cell, 3 runs (84 atoms, 4 k-points): from 71 s (5 steps) to 1.8 min (9 steps) on 16 vCPUs (AMD EPYC), summing to 4.4 min.", "r²SCAN+rVV10 single point, 5 runs (84 atoms): from 91 s (4 k-points, spin-polarised) to 3.8 min (24 k-points) on 16 vCPUs (AMD EPYC), summing to 10 min.", "r²SCAN+rVV10 single point, 2 runs (12 atoms): 15 s (28 k-points) and 51 s (168 k-points) on 4 vCPUs (AMD EPYC).", "Together these used 4.2 vCPU-hours.", "Its runs, timed or not, include those on the perfect crystal."]}}